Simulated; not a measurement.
{"series": "Core levels after adsorption of Hf(NMe2)4 on monoclinic ZrO₂(-111)", "what_changes": "how the surface is ended", "about": "These values are gathered from the members' own records, and the series may have further members that aren't given here. A pair of members is compared in the methods that have both. The methods disagree on it if two put it in opposite orders, each by more than any stated margin, and it's otherwise too close to tell if one is within that margin. Signs are counted likewise. A percentage is null where the mean size is within the margin. Agreement between methods doesn't show that they're right.", "quantities": [{"quantity": "Hf 4f7/2 binding energy from the clean face's vacuum level, in eV", "methods_and_checks": ["Plane-wave PAW DFT in VASP 6.6.1, as the difference of total energies with and without a core hole, corrected on a surface for the hole's periodic images. Each functional takes the same structure, which r²SCAN+rVV10 in our DFT code relaxed, mostly from a learned potential's proposal. Each element's binding energies are tied to one measured line, so the functionals' agreement on their size shows little, and it's their changes between members that test them. The runs have a frozen core, and on our test molecules r²SCAN's 2p shifts of Al, Si, P and S were on average 6 to 7% larger than all-electron PySCF's, by up to 0.6 eV, and some metals' were off by as large a share or more. A small shift whose initial- and final-state parts nearly cancel can be off by a larger one. A member with unlike atoms of an element gives the sort that its note names. Unless the quantity names an element, that atom can be of another element from one member to the next, as the one that binds comes first. Outside metals each face has its own zero, its vacuum level, so a change of binding energy between faces includes that of their potentials, and spectra wouldn't show it as it stands. Members can differ in their site and coverage, and their own records have the known errors."], "members": [{"member": "bare monoclinic ZrO₂(-111)", "note": "4f7/2 of Hf in Hf(NMe2)4, bonded to 4 N, and to 2 O of the surface; its sort is unchecked against measurements", "r²SCAN": 20.44, "HSE06": 20.4, "PBEsol": 20.14}, {"member": "hydroxylated monoclinic ZrO₂(-111), with 4.5 bridging OH per nm²", "note": "4f7/2 of Hf in Hf(NMe2)4, bonded to 4 N, and to 2 O of the surface; its sort is unchecked against measurements", "r²SCAN": 20.46, "HSE06": 20.45, "PBEsol": 20.14}], "agreement": {"margin": 0.1, "all methods": {"on_each_member's_sign": {"agree": 2, "disagree": 0}, "on_each_pair's_order": {"agree": 0, "disagree": 0, "too_close_to_tell": 1}}, "HSE06 against r²SCAN": {"on_each_member's_sign": {"agree": 2, "disagree": 0}, "on_each_pair's_order": {"agree": 0, "disagree": 0, "too_close_to_tell": 1}, "mean_difference": -0.025, "mean_absolute_difference_as_percent_of_the_mean_size": 0.1, "mean_absolute_difference_in_changes_between_members_as_percent_of_their_mean_size": null}, "PBEsol against r²SCAN": {"on_each_member's_sign": {"agree": 2, "disagree": 0}, "on_each_pair's_order": {"agree": 0, "disagree": 0, "too_close_to_tell": 1}, "mean_difference": -0.31, "mean_absolute_difference_as_percent_of_the_mean_size": 1.5, "mean_absolute_difference_in_changes_between_members_as_percent_of_their_mean_size": null}}}, {"quantity": "shift from free Hf(NMe2)4's Hf bonded to 4 N, in eV", "methods_and_checks": ["Plane-wave PAW DFT in VASP 6.6.1, as the difference of total energies with and without a core hole, corrected on a surface for the hole's periodic images. Each functional takes the same structure, which r²SCAN+rVV10 in our DFT code relaxed, mostly from a learned potential's proposal. Each element's binding energies are tied to one measured line, so the functionals' agreement on their size shows little, and it's their changes between members that test them. The runs have a frozen core, and on our test molecules r²SCAN's 2p shifts of Al, Si, P and S were on average 6 to 7% larger than all-electron PySCF's, by up to 0.6 eV, and some metals' were off by as large a share or more. A small shift whose initial- and final-state parts nearly cancel can be off by a larger one. A member with unlike atoms of an element gives the sort that its note names. Unless the quantity names an element, that atom can be of another element from one member to the next, as the one that binds comes first. Outside metals each face has its own zero, its vacuum level, so a change of binding energy between faces includes that of their potentials, and spectra wouldn't show it as it stands. Members can differ in their site and coverage, and their own records have the known errors."], "members": [{"member": "bare monoclinic ZrO₂(-111)", "note": "4f7/2 of Hf in Hf(NMe2)4, bonded to 4 N, and to 2 O of the surface; counted from free Hf(NMe2)4's Hf bonded to 4 N; its sort is unchecked against measurements", "r²SCAN": 0.24, "HSE06": 0.21, "PBEsol": 0.23}, {"member": "hydroxylated monoclinic ZrO₂(-111), with 4.5 bridging OH per nm²", "note": "4f7/2 of Hf in Hf(NMe2)4, bonded to 4 N, and to 2 O of the surface; counted from free Hf(NMe2)4's Hf bonded to 4 N; its sort is unchecked against measurements", "r²SCAN": 0.26, "HSE06": 0.26, "PBEsol": 0.22}], "agreement": {"margin": 0.1, "all methods": {"on_each_member's_sign": {"agree": 2, "disagree": 0}, "on_each_pair's_order": {"agree": 0, "disagree": 0, "too_close_to_tell": 1}}, "HSE06 against r²SCAN": {"on_each_member's_sign": {"agree": 2, "disagree": 0}, "on_each_pair's_order": {"agree": 0, "disagree": 0, "too_close_to_tell": 1}, "mean_difference": -0.015, "mean_absolute_difference_as_percent_of_the_mean_size": 6.0, "mean_absolute_difference_in_changes_between_members_as_percent_of_their_mean_size": null}, "PBEsol against r²SCAN": {"on_each_member's_sign": {"agree": 2, "disagree": 0}, "on_each_pair's_order": {"agree": 0, "disagree": 0, "too_close_to_tell": 1}, "mean_difference": -0.025, "mean_absolute_difference_as_percent_of_the_mean_size": 10.0, "mean_absolute_difference_in_changes_between_members_as_percent_of_their_mean_size": null}}}, {"quantity": "N 1s binding energy from the clean face's vacuum level, in eV", "methods_and_checks": ["Plane-wave PAW DFT in VASP 6.6.1, as the difference of total energies with and without a core hole, corrected on a surface for the hole's periodic images. Each functional takes the same structure, which r²SCAN+rVV10 in our DFT code relaxed, mostly from a learned potential's proposal. Each element's binding energies are tied to one measured line, so the functionals' agreement on their size shows little, and it's their changes between members that test them. The runs have a frozen core, and on our test molecules r²SCAN's 2p shifts of Al, Si, P and S were on average 6 to 7% larger than all-electron PySCF's, by up to 0.6 eV, and some metals' were off by as large a share or more. A small shift whose initial- and final-state parts nearly cancel can be off by a larger one. A member with unlike atoms of an element gives the sort that its note names. Unless the quantity names an element, that atom can be of another element from one member to the next, as the one that binds comes first. Outside metals each face has its own zero, its vacuum level, so a change of binding energy between faces includes that of their potentials, and spectra wouldn't show it as it stands. Members can differ in their site and coverage, and their own records have the known errors."], "members": [{"member": "bare monoclinic ZrO₂(-111)", "note": "1s of N in Hf(NMe2)4, bonded to 2 C and Hf, and to Zr of the surface; its sort is unchecked against measurements", "r²SCAN": 402.65, "HSE06": 402.73, "PBEsol": 402.83}, {"member": "hydroxylated monoclinic ZrO₂(-111), with 4.5 bridging OH per nm²", "note": "1s of N in Hf(NMe2)4, bonded to 2 C and Hf, and to Zr of the surface; its sort is unchecked against measurements", "r²SCAN": 402.41, "HSE06": 402.48, "PBEsol": 402.6}], "agreement": {"margin": 0.1, "all methods": {"on_each_member's_sign": {"agree": 2, "disagree": 0}, "on_each_pair's_order": {"agree": 1, "disagree": 0}}, "HSE06 against r²SCAN": {"on_each_member's_sign": {"agree": 2, "disagree": 0}, "on_each_pair's_order": {"agree": 1, "disagree": 0}, "mean_difference": 0.075, "mean_absolute_difference_as_percent_of_the_mean_size": 0.0, "mean_absolute_difference_in_changes_between_members_as_percent_of_their_mean_size": 4.2}, "PBEsol against r²SCAN": {"on_each_member's_sign": {"agree": 2, "disagree": 0}, "on_each_pair's_order": {"agree": 1, "disagree": 0}, "mean_difference": 0.185, "mean_absolute_difference_as_percent_of_the_mean_size": 0.0, "mean_absolute_difference_in_changes_between_members_as_percent_of_their_mean_size": 4.2}}}, {"quantity": "shift from free Hf(NMe2)4's N bonded to 2 C and Hf, in eV", "methods_and_checks": ["Plane-wave PAW DFT in VASP 6.6.1, as the difference of total energies with and without a core hole, corrected on a surface for the hole's periodic images. Each functional takes the same structure, which r²SCAN+rVV10 in our DFT code relaxed, mostly from a learned potential's proposal. Each element's binding energies are tied to one measured line, so the functionals' agreement on their size shows little, and it's their changes between members that test them. The runs have a frozen core, and on our test molecules r²SCAN's 2p shifts of Al, Si, P and S were on average 6 to 7% larger than all-electron PySCF's, by up to 0.6 eV, and some metals' were off by as large a share or more. A small shift whose initial- and final-state parts nearly cancel can be off by a larger one. A member with unlike atoms of an element gives the sort that its note names. Unless the quantity names an element, that atom can be of another element from one member to the next, as the one that binds comes first. Outside metals each face has its own zero, its vacuum level, so a change of binding energy between faces includes that of their potentials, and spectra wouldn't show it as it stands. Members can differ in their site and coverage, and their own records have the known errors."], "members": [{"member": "bare monoclinic ZrO₂(-111)", "note": "1s of N in Hf(NMe2)4, bonded to 2 C and Hf, and to Zr of the surface; counted from free Hf(NMe2)4's N bonded to 2 C and Hf; its sort is unchecked against measurements", "r²SCAN": -0.31, "HSE06": -0.27, "PBEsol": -0.29}, {"member": "hydroxylated monoclinic ZrO₂(-111), with 4.5 bridging OH per nm²", "note": "1s of N in Hf(NMe2)4, bonded to 2 C and Hf, and to Zr of the surface; counted from free Hf(NMe2)4's N bonded to 2 C and Hf; its sort is unchecked against measurements", "r²SCAN": -0.55, "HSE06": -0.52, "PBEsol": -0.53}], "agreement": {"margin": 0.1, "all methods": {"on_each_member's_sign": {"agree": 2, "disagree": 0}, "on_each_pair's_order": {"agree": 1, "disagree": 0}}, "HSE06 against r²SCAN": {"on_each_member's_sign": {"agree": 2, "disagree": 0}, "on_each_pair's_order": {"agree": 1, "disagree": 0}, "mean_difference": 0.035, "mean_absolute_difference_as_percent_of_the_mean_size": 8.1, "mean_absolute_difference_in_changes_between_members_as_percent_of_their_mean_size": 4.2}, "PBEsol against r²SCAN": {"on_each_member's_sign": {"agree": 2, "disagree": 0}, "on_each_pair's_order": {"agree": 1, "disagree": 0}, "mean_difference": 0.02, "mean_absolute_difference_as_percent_of_the_mean_size": 4.7, "mean_absolute_difference_in_changes_between_members_as_percent_of_their_mean_size": 0.0}}}, {"quantity": "C 1s binding energy from the clean face's vacuum level, in eV", "methods_and_checks": ["Plane-wave PAW DFT in VASP 6.6.1, as the difference of total energies with and without a core hole, corrected on a surface for the hole's periodic images. Each functional takes the same structure, which r²SCAN+rVV10 in our DFT code relaxed, mostly from a learned potential's proposal. Each element's binding energies are tied to one measured line, so the functionals' agreement on their size shows little, and it's their changes between members that test them. The runs have a frozen core, and on our test molecules r²SCAN's 2p shifts of Al, Si, P and S were on average 6 to 7% larger than all-electron PySCF's, by up to 0.6 eV, and some metals' were off by as large a share or more. A small shift whose initial- and final-state parts nearly cancel can be off by a larger one. A member with unlike atoms of an element gives the sort that its note names. Unless the quantity names an element, that atom can be of another element from one member to the next, as the one that binds comes first. Outside metals each face has its own zero, its vacuum level, so a change of binding energy between faces includes that of their potentials, and spectra wouldn't show it as it stands. Members can differ in their site and coverage, and their own records have the known errors."], "members": [{"member": "bare monoclinic ZrO₂(-111)", "note": "1s of C in Hf(NMe2)4, bonded to 3 H and N; the mean of 7 at 290.35 and 1 at 290.67 in r²SCAN; its sort is unchecked against measurements", "r²SCAN": 290.39, "HSE06": 290.39, "PBEsol": 290.4}, {"member": "hydroxylated monoclinic ZrO₂(-111), with 4.5 bridging OH per nm²", "note": "1s of C in Hf(NMe2)4, bonded to 3 H and N; its sort is unchecked against measurements", "r²SCAN": 289.85, "HSE06": 289.87, "PBEsol": 289.82}], "agreement": {"margin": 0.1, "all methods": {"on_each_member's_sign": {"agree": 2, "disagree": 0}, "on_each_pair's_order": {"agree": 1, "disagree": 0}}, "HSE06 against r²SCAN": {"on_each_member's_sign": {"agree": 2, "disagree": 0}, "on_each_pair's_order": {"agree": 1, "disagree": 0}, "mean_difference": 0.01, "mean_absolute_difference_as_percent_of_the_mean_size": 0.0, "mean_absolute_difference_in_changes_between_members_as_percent_of_their_mean_size": 3.7}, "PBEsol against r²SCAN": {"on_each_member's_sign": {"agree": 2, "disagree": 0}, "on_each_pair's_order": {"agree": 1, "disagree": 0}, "mean_difference": -0.01, "mean_absolute_difference_as_percent_of_the_mean_size": 0.0, "mean_absolute_difference_in_changes_between_members_as_percent_of_their_mean_size": 7.4}}}, {"quantity": "shift from free Hf(NMe2)4's C bonded to 3 H and N, in eV", "methods_and_checks": ["Plane-wave PAW DFT in VASP 6.6.1, as the difference of total energies with and without a core hole, corrected on a surface for the hole's periodic images. Each functional takes the same structure, which r²SCAN+rVV10 in our DFT code relaxed, mostly from a learned potential's proposal. Each element's binding energies are tied to one measured line, so the functionals' agreement on their size shows little, and it's their changes between members that test them. The runs have a frozen core, and on our test molecules r²SCAN's 2p shifts of Al, Si, P and S were on average 6 to 7% larger than all-electron PySCF's, by up to 0.6 eV, and some metals' were off by as large a share or more. A small shift whose initial- and final-state parts nearly cancel can be off by a larger one. A member with unlike atoms of an element gives the sort that its note names. Unless the quantity names an element, that atom can be of another element from one member to the next, as the one that binds comes first. Outside metals each face has its own zero, its vacuum level, so a change of binding energy between faces includes that of their potentials, and spectra wouldn't show it as it stands. Members can differ in their site and coverage, and their own records have the known errors."], "members": [{"member": "bare monoclinic ZrO₂(-111)", "note": "1s of C in Hf(NMe2)4, bonded to 3 H and N; the mean of 7 at -0.57 and 1 at -0.24 in r²SCAN; counted from free Hf(NMe2)4's C bonded to 3 H and N (the mean of 8 such atoms, at 290.92 eV in r²SCAN, which lie from 290.85 to 290.98); its sort is unchecked against measurements", "r²SCAN": -0.52, "HSE06": -0.55, "PBEsol": -0.49}, {"member": "hydroxylated monoclinic ZrO₂(-111), with 4.5 bridging OH per nm²", "note": "1s of C in Hf(NMe2)4, bonded to 3 H and N; counted from free Hf(NMe2)4's C bonded to 3 H and N (the mean of 8 such atoms, at 290.92 eV in r²SCAN, which lie from 290.85 to 290.98); its sort is unchecked against measurements", "r²SCAN": -1.07, "HSE06": -1.07, "PBEsol": -1.07}], "agreement": {"margin": 0.1, "all methods": {"on_each_member's_sign": {"agree": 2, "disagree": 0}, "on_each_pair's_order": {"agree": 1, "disagree": 0}}, "HSE06 against r²SCAN": {"on_each_member's_sign": {"agree": 2, "disagree": 0}, "on_each_pair's_order": {"agree": 1, "disagree": 0}, "mean_difference": -0.015, "mean_absolute_difference_as_percent_of_the_mean_size": 1.9, "mean_absolute_difference_in_changes_between_members_as_percent_of_their_mean_size": 5.5}, "PBEsol against r²SCAN": {"on_each_member's_sign": {"agree": 2, "disagree": 0}, "on_each_pair's_order": {"agree": 1, "disagree": 0}, "mean_difference": 0.015, "mean_absolute_difference_as_percent_of_the_mean_size": 1.9, "mean_absolute_difference_in_changes_between_members_as_percent_of_their_mean_size": 5.5}}}, {"quantity": "shift from the substrate's own line, of a surface atom that the species has changed, in eV", "methods_and_checks": ["Plane-wave PAW DFT in VASP 6.6.1, as the difference of total energies with and without a core hole, corrected on a surface for the hole's periodic images. Each functional takes the same structure, which r²SCAN+rVV10 in our DFT code relaxed, mostly from a learned potential's proposal. Each element's binding energies are tied to one measured line, so the functionals' agreement on their size shows little, and it's their changes between members that test them. The runs have a frozen core, and on our test molecules r²SCAN's 2p shifts of Al, Si, P and S were on average 6 to 7% larger than all-electron PySCF's, by up to 0.6 eV, and some metals' were off by as large a share or more. A small shift whose initial- and final-state parts nearly cancel can be off by a larger one. A member with unlike atoms of an element gives the sort that its note names. Unless the quantity names an element, that atom can be of another element from one member to the next, as the one that binds comes first. Outside metals each face has its own zero, its vacuum level, so a change of binding energy between faces includes that of their potentials, and spectra wouldn't show it as it stands. Members can differ in their site and coverage, and their own records have the known errors."], "members": [{"member": "bare monoclinic ZrO₂(-111)", "note": "3d5/2 of surface Zr bonded to 6 O, and to N of the species; its sort is unchecked against measurements", "r²SCAN": -0.29, "HSE06": -0.28, "PBEsol": -0.29}, {"member": "hydroxylated monoclinic ZrO₂(-111), with 4.5 bridging OH per nm²", "note": "3d5/2 of surface Zr bonded to 6 O, and to N of the species; the mean of 1 at -0.08 and 1 at 0.23 in r²SCAN; its sort is unchecked against measurements", "r²SCAN": 0.07, "HSE06": 0.1, "PBEsol": 0.06}], "agreement": {"margin": 0.1, "all methods": {"on_each_member's_sign": {"agree": 1, "disagree": 0, "too_close_to_tell": 1}, "on_each_pair's_order": {"agree": 1, "disagree": 0}}, "HSE06 against r²SCAN": {"on_each_member's_sign": {"agree": 1, "disagree": 0, "too_close_to_tell": 1}, "on_each_pair's_order": {"agree": 1, "disagree": 0}, "mean_difference": 0.02, "mean_absolute_difference_as_percent_of_the_mean_size": 11.1, "mean_absolute_difference_in_changes_between_members_as_percent_of_their_mean_size": 5.6}, "PBEsol against r²SCAN": {"on_each_member's_sign": {"agree": 1, "disagree": 0, "too_close_to_tell": 1}, "on_each_pair's_order": {"agree": 1, "disagree": 0}, "mean_difference": -0.005, "mean_absolute_difference_as_percent_of_the_mean_size": 2.8, "mean_absolute_difference_in_changes_between_members_as_percent_of_their_mean_size": 2.8}}}]}